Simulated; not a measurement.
{"property": "core-level binding energies and their shifts (XPS)", "surface": "bare cubic TaN(100), distorted", "species": "SiH(NMe2)3 (tris(dimethylamino)silane), adsorbed whole. 2 of its N are each bonded to 1 Ta of the surface; its Si is bonded to 1 N of the surface; 1 of its H is bonded to 1 Ta of the surface.", "series": ["Core levels after adsorption of the dimethylaminosilanes on bare cubic TaN(100), distorted, changing the number of amino groups"], "slab": "The slab was cut from the bulk crystal, with 3 atomic layers. The lowest is held at the bulk's places. The best arrangements from annealing with the learned potential PET-MAD-S were at most 0.01 eV lower in DFT. Here its cell has 48 Ta, 51 N, Si, 19 H and 6 C in all, on 1.54 nm², which makes 0.65 of the added species per nm². Real cubic TaN has vacancies. This perfect, thin slab distorts, which lifts one top N in four and lowers the energy by about 0.17 eV for each top Ta. That pattern is this cell's, not a measured one, and an adsorbate can change it. The clean face is metastable, as a rearranged form of a slab of 64 atoms lies about 0.9 eV lower in r²SCAN+rVV10.", "definition": "A binding energy is the energy that takes one electron out of that atom's core shell, with the other electrons relaxed and the nuclei held, as in the main line of an X-ray photoelectron spectrum (XPS). It counts from the Fermi level. For a shift from a gas, the clean face's work function is added. A shift is this line less the other, so that a positive one is a higher binding energy. Its initial-state part is the change in the depth of the shell's Kohn–Sham level without a hole, and its final-state part is the rest, which is negative where the hole is better screened. Satellites, multiplets and vibrations are left out.", "method": "Plane-wave PAW DFT in VASP 6.6.1, in r²SCAN, RPBE and PBEsol, all on that one structure, with a cutoff of 450 eV, real-space projectors, Gaussian smearing of 0.15 eV, a Γ-centred 3×3 mesh, and the Coulomb kernel cut off across the vacuum. The PAW files are Ta_pv, N_GW, Si_GW, H and C. Each energy is the difference of two self-consistent total energies, with and without the hole (ΔSCF). The hole is spherical and has no spin, and the rest of the core is frozen. The runs have no spin. The electron goes to the Fermi level. Our own classical correction, for a charge and its mirror image with the calculated dipole, takes out the repulsion of the hole's periodic images. Charges are Bader's, from critic2, and count the hole's own. They're only a rough guide to a shift, since a hole makes its atom's basin swell, and the border between two atoms of one element moves easily. So a species' gain of Bader electrons overstates what the hole draws from the slab, most of all where its atom is bonded to the surface. A bond here is a distance within about 0.4 Å of the sum of two covalent radii.", "scale": "The calculation gives only differences, so each functional is made to match one measured line of each element, which no shift depends on: Si 2p3/2 at 107.1 eV in SiH4 gas (our estimate from the 107.3 eV that Ozaki et al., 2016 give for Si 2p, which we take for the doublet's centre); N 1s at 405.52 eV in NH3 gas (as given by Jana and Herbert, 2023); C 1s at 290.84 eV in CH4 gas (as given by Wang and Chong, 2025); Ta 4f7/2 at 21.6 eV from the Fermi level in tantalum (as given by the X-Ray Data Booklet).", "known_errors": "Our lab check was on faces of metals, clean and with atoms or small molecules. r²SCAN missed 19 measured shifts of the substrate's own top atoms by 0.07 eV on average, or 20% of their mean size (RPBE by 0.06 eV and PBEsol by 0.06 eV), and by 0.1 at most, and had the right sign in 15 of the 15 of 0.2 eV or more. It missed 34 binding energies by 0.20 eV on average, or 0.05% (RPBE by 0.26 eV and PBEsol by 0.27 eV), and by 0.7 at most. In a change of those from one species or surface to another it missed by 0.29 eV, or 23% of the changes' mean size. That met our own marks. It had no case like this one, with such a species on this sort of substrate, so these values' errors may be larger. The scale of Ta is set in a metallic crystal, and carries over to other materials less well. On such scales r²SCAN's binding energies of gases were off from measurements by -0.1 to +0.1 eV for Sn, -1.2 to -0.3 eV for Ti, -1.1 to -0.3 eV for Cr, +0.3 to +0.4 eV for Fe and +0.2 to +0.9 eV for Co (at most 0.3%), and no other element was tested. A distance between such a line and another element's has that error too, and shifts between like compounds should be surer. On the molecules by which we chose the PAW files, r²SCAN's shifts differed on average from those of all-electron PySCF, whose whole core relaxes, by 0.18 eV for Si (7%; 6 molecules; 0.11 eV in the final-state part alone), 0.04 eV for N (1%; 8 molecules; 0.02 eV in the final-state part alone), 0.05 eV for C (1%; 10 molecules; 0.03 eV in the final-state part alone) and 0.19 eV for Ta (6%; 3 molecules; 0.07 eV in the final-state part alone). In tests on Al, Cu or Ru, a line moved by 0.02 eV on average and 0.07 at most with the holes twice as far apart, at the same coverage (6 holes, in PBEsol); by 0.01 eV on average and 0.02 at most with a finer k-mesh (6 holes, in PBEsol); by 0.04 eV on average and 0.14 at most with a cutoff of 600 eV and exact projectors (6 holes, in r²SCAN). At the top of a tall species the holes' distance moved one by 0.11 eV. No thicker slab of a metal was tested. No shift of a surface species from a free molecule was checked against measurements, and such a one also has the error of the face's vacuum level. The lines are for this coverage, and include the field of the species in the other cells. In three PBEsol tests outside metals, a quarter of the coverage moved a line by 0.14 to 0.37 eV, or 14 to 27% of the species' change to the vacuum level. A line also depends on its structure: bonds 0.02 Å shorter moved one molecule's Hf 4f by 0.22 eV.", "substrate": {"about": "Its own lines are of a hole in a supercell of 128 atoms of the bulk crystal, at the slab's calculated lattice. The scales' crystals have lattices of their own, so even a pure metal's line can differ a little from the one that sets its scale.", "doubt": "Ta's levels in the clean slab's middle lie 0.8 eV higher than the bulk's, from the Fermi level in r²SCAN. So the slab is probably too thin, or too distorted, and its lines and shifts may be off by as much.", "binding_energy_eV": {"Ta 4f7/2": {"r²SCAN": 24.02, "RPBE": 23.92, "PBEsol": 23.89}, "N 1s": {"r²SCAN": 398.42, "RPBE": 398.45, "PBEsol": 398.64}}, "clean_face's_work_function_eV": {"r²SCAN": 3.28, "RPBE": 3.18, "PBEsol": 3.49}, "work_function_with_the_species_in_r²SCAN_eV": 2.67}, "lines": [{"line": "Si 2p3/2", "atom": "Si1", "which_is": "Si in SiH(NMe2)3, bonded to H and 3 N, and to N of the surface", "atoms_like_it_with_itself": 1, "bond_lengths_ang": {"H": [1.56], "N": [1.76, 1.97, 1.98], "surface N": [1.79]}, "height_over_the_clean_face's_outermost_heavy_atom_ang": 1.9, "binding_energy_eV": {"r²SCAN": 101.95, "RPBE": 101.83, "PBEsol": 101.75}, "shifts": [{"from": "free SiH(NMe2)3's Si bonded to H and 3 N", "eV": {"r²SCAN": -0.93, "RPBE": -1.05, "PBEsol": -0.84}, "initial-state_part_in_r²SCAN_eV": 1.83, "final-state_part_in_r²SCAN_eV": -2.76}], "in_r²SCAN": {"bader_charge_without_and_with_the_hole_e": [2.88, 2.23], "species'_gain_of_bader_electrons_with_the_hole": 0.9, "correction_for_the_hole's_images_already_included_eV": -0.01}}, {"line": "N 1s", "atom": "N2", "which_is": "N in SiH(NMe2)3, bonded to 2 C and Si, and to Ta of the surface", "atoms_like_it_with_itself": 2, "bond_lengths_ang": {"C": [1.47, 1.48], "Si": [1.97], "surface Ta": [2.29]}, "height_over_the_clean_face's_outermost_heavy_atom_ang": 1.7, "doubt": "With a hole in every cell the work function is under 2 eV, so the species probably draws too many electrons. In one such test, putting the holes twice as far apart cut those by 30%, and the line by 0.11 eV.", "binding_energy_eV": {"r²SCAN": 399.54, "RPBE": 399.51, "PBEsol": 399.56}, "shifts": [{"from": "the substrate's own line", "eV": {"r²SCAN": 1.11, "RPBE": 1.06, "PBEsol": 0.92}, "initial-state_part_in_r²SCAN_eV": -0.21, "final-state_part_in_r²SCAN_eV": 1.32}, {"from": "free SiH(NMe2)3's N bonded to 2 C and Si", "eV": {"r²SCAN": -0.93, "RPBE": -1.01, "PBEsol": -0.86}, "initial-state_part_in_r²SCAN_eV": 1.43, "final-state_part_in_r²SCAN_eV": -2.36}], "in_r²SCAN": {"bader_charge_without_and_with_the_hole_e": [-1.38, -1.27], "species'_gain_of_bader_electrons_with_the_hole": 0.49, "correction_for_the_hole's_images_already_included_eV": -0.02}}, {"line": "C 1s", "atom": "C3", "which_is": "C in SiH(NMe2)3, bonded to 3 H and N", "atoms_like_it_with_itself": 6, "bond_lengths_ang": {"H": [1.09, 1.1, 1.1], "N": [1.45]}, "height_over_the_clean_face's_outermost_heavy_atom_ang": 4.2, "doubt": "With a hole in every cell the work function is under 2 eV, so the species probably draws too many electrons. In one such test, putting the holes twice as far apart cut those by 30%, and the line by 0.11 eV. The hole draws much of an electron from the slab, although it lies over 4 Å above the surface. That state may be weak in a spectrum, whose main line would then lie higher.", "binding_energy_eV": {"r²SCAN": 287.17, "RPBE": 286.99, "PBEsol": 286.93}, "shifts": [{"from": "free SiH(NMe2)3's C bonded to 3 H and N", "eV": {"r²SCAN": -0.68, "RPBE": -0.88, "PBEsol": -0.69}, "initial-state_part_in_r²SCAN_eV": 0.73, "final-state_part_in_r²SCAN_eV": -1.41}], "in_r²SCAN": {"bader_charge_without_and_with_the_hole_e": [0.55, -0.78], "species'_gain_of_bader_electrons_with_the_hole": 0.68, "range_of_the_like_atoms'_initial-state_shifts_from_this_one_eV": [-0.09, 0.15], "correction_for_the_hole's_images_already_included_eV": -0.04}}, {"line": "N 1s", "atom": "N4", "which_is": "N in SiH(NMe2)3, bonded to 2 C and Si", "atoms_like_it_with_itself": 1, "bond_lengths_ang": {"C": [1.44, 1.45], "Si": [1.76]}, "height_over_the_clean_face's_outermost_heavy_atom_ang": 3.6, "doubt": "With a hole in every cell the work function is under 2 eV, so the species probably draws too many electrons. In one such test, putting the holes twice as far apart cut those by 30%, and the line by 0.11 eV.", "binding_energy_eV": {"r²SCAN": 399.44, "RPBE": 399.39, "PBEsol": 399.41}, "shifts": [{"from": "the substrate's own line", "eV": {"r²SCAN": 1.02, "RPBE": 0.94, "PBEsol": 0.77}, "initial-state_part_in_r²SCAN_eV": -1.05, "final-state_part_in_r²SCAN_eV": 2.07}, {"from": "free SiH(NMe2)3's N bonded to 2 C and Si", "eV": {"r²SCAN": -1.03, "RPBE": -1.13, "PBEsol": -1.02}, "initial-state_part_in_r²SCAN_eV": 0.58, "final-state_part_in_r²SCAN_eV": -1.61}], "in_r²SCAN": {"bader_charge_without_and_with_the_hole_e": [-1.53, -1.32], "species'_gain_of_bader_electrons_with_the_hole": 0.57, "correction_for_the_hole's_images_already_included_eV": -0.12}}, {"line": "Ta 4f7/2", "atom": "Ta5", "which_is": "surface Ta bonded to 5 N, and to N of the species", "atoms_like_it_with_itself": 2, "bond_lengths_ang": {"N": [2.21, 2.23, 2.26, 2.29, 2.32], "species N": [2.28]}, "height_over_the_clean_face's_outermost_heavy_atom_ang": -0.6, "binding_energy_eV": {"r²SCAN": 23.8, "RPBE": 23.66, "PBEsol": 23.61}, "shifts": [{"from": "the substrate's own line", "eV": {"r²SCAN": -0.22, "RPBE": -0.26, "PBEsol": -0.28}, "initial-state_part_in_r²SCAN_eV": -0.34, "final-state_part_in_r²SCAN_eV": 0.12}], "in_r²SCAN": {"bader_charge_without_and_with_the_hole_e": [1.82, 1.31], "range_of_the_like_atoms'_initial-state_shifts_from_this_one_eV": [0.0, 0.06], "correction_for_the_hole's_images_already_included_eV": 0.0}}, {"line": "N 1s", "atom": "N6", "which_is": "surface N bonded to 4 Ta, and to Si of the species", "atoms_like_it_with_itself": 1, "bond_lengths_ang": {"Ta": [2.14, 2.2, 2.21, 2.35], "species Si": [1.79]}, "height_over_the_clean_face's_outermost_heavy_atom_ang": 0.2, "binding_energy_eV": {"r²SCAN": 398.06, "RPBE": 398.1, "PBEsol": 398.25}, "shifts": [{"from": "the substrate's own line", "eV": {"r²SCAN": -0.37, "RPBE": -0.35, "PBEsol": -0.39}, "initial-state_part_in_r²SCAN_eV": -0.63, "final-state_part_in_r²SCAN_eV": 0.26}], "in_r²SCAN": {"bader_charge_without_and_with_the_hole_e": [-1.82, -1.52], "correction_for_the_hole's_images_already_included_eV": 0.0}}, {"line": "Ta 4f7/2", "atom": "Ta7", "which_is": "surface Ta bonded to H and 5 N", "atoms_like_it_with_itself": 1, "bond_lengths_ang": {"H": [2.05], "N": [2.19, 2.21, 2.22, 2.35, 2.35]}, "height_over_the_clean_face's_outermost_heavy_atom_ang": -0.6, "binding_energy_eV": {"r²SCAN": 23.85, "RPBE": 23.71, "PBEsol": 23.67}, "shifts": [{"from": "the substrate's own line", "eV": {"r²SCAN": -0.17, "RPBE": -0.21, "PBEsol": -0.22}, "initial-state_part_in_r²SCAN_eV": -0.32, "final-state_part_in_r²SCAN_eV": 0.15}], "in_r²SCAN": {"bader_charge_without_and_with_the_hole_e": [1.67, 1.18], "correction_for_the_hole's_images_already_included_eV": 0.0}}], "agreement_of_the_functionals": {"shifts_whose_sign_they_agree_on": 9, "shifts_whose_sign_they_disagree_on": 0, "their_mean_span": "0.14 eV, or 19% of the shifts' mean size"}, "clean_face's_top_atoms'_binding_energies_in_r²SCAN_eV": ["N bonded to 5 Ta, 0.0 Å deep: 397.65", "Ta bonded to 5 N, 0.7 Å deep: 23.85", "N bonded to 5 Ta, 0.6 Å deep: 397.33"], "structure": {"about": "In Å, with z along the outward normal. The atoms with lines are numbered, and the rest of the species and the slab's nearest atoms follow.", "cell_ang": [[12.409, 0.0, 0.0], [0.0, 12.409, 0.0], [0.0, 0.0, 21.0]], "atoms": ["Si1 0.00 0.00 0.00", "N2 1.15 -1.59 -0.14", "C3 1.12 1.15 2.31", "N4 0.20 0.20 1.74", "Ta5 -1.82 1.08 -2.42", "N6 -0.50 -0.50 -1.65", "Ta7 1.05 1.04 -2.49", "H 1.06 1.05 -0.45", "C -0.58 -0.48 2.75", "H 0.60 1.93 2.89", "H 1.71 1.65 1.53", "H 1.83 0.66 2.99", "H -1.26 -1.20 2.31", "H -1.18 0.22 3.35", "H 0.07 -1.03 3.45", "C 2.48 -1.40 0.46", "C 0.54 -2.73 0.56", "H 2.97 -0.53 0.03", "H 3.11 -2.28 0.27", "H 2.40 -1.27 1.55", "H 1.07 -3.66 0.32", "H -0.50 -2.87 0.25", "H 0.58 -2.59 1.65", "C -1.51 2.42 0.51", "N -1.64 1.11 -0.15", "C -2.80 0.44 0.47", "H -0.61 2.93 0.16", "H -1.45 2.30 1.59", "H -2.38 3.05 0.28", "H -2.71 0.45 1.56", "H -3.73 0.96 0.20", "H -2.89 -0.59 0.12", "Ta -1.85 -1.89 -2.56", "N 1.16 1.30 -4.66", "Ta 1.07 -1.84 -2.41", "N -0.34 2.74 -2.30", "N 2.74 -0.40 -2.46", "N -3.53 -0.40 -2.43", "N -1.98 0.97 -4.70", "N -3.47 2.72 -2.42", "N 2.72 2.70 -2.45", "N -0.37 8.90 -2.26", "Ta -0.32 -0.40 -4.50", "Ta -0.55 2.69 -4.57", "N 2.72 -3.50 -2.43", "Ta 2.56 -0.41 -4.64", "Ta -3.27 2.71 -4.60", "Ta 4.39 -2.06 -2.55", "Ta -5.17 1.24 -2.56", "Ta -1.83 4.36 -2.57", "Ta 1.03 7.24 -2.54", "Ta -3.70 -0.39 -4.61", "Ta 2.85 2.71 -4.67", "Ta 1.03 4.39 -2.54", "Ta 4.40 1.27 -2.54", "N -0.41 5.81 -1.85"]}, "run_times": ["the ground state of a slab in VASP, in PBEsol and then RPBE and then r²SCAN (125 atoms): 3,478 s on 16 vCPUs (AMD EPYC).", "a core hole of a slab in VASP, in PBEsol and then RPBE and then r²SCAN, 7 runs (125 atoms): 1,975 to 3,873 s each on 16 vCPUs (AMD EPYC, Intel Xeon)."]}